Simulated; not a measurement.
{"molecule": "Si(O)H2", "what": "The cross section and rate for the ionisation of dihydridooxosilicon by electrons, with its polarisability, in the gas", "formula": "H2OSi", "about": "Each species is calculated as one molecule in vacuum, in its lowest form found. Molecules are chosen to fill series, and some have never been made.", "series": ["The ions of M(O)H2, in the gas", "The ions of Si(O)X2, in the gas", "The ions of Si(O)Hₙ, in the gas"], "method": {"structure": "The lowest form found of the neutral, a singlet, from starts that the learned potential OrbMol-v2 proposed. It was relaxed in ωB97X-D3(BJ), in PySCF.", "cross_section": "The binary-encounter-Bethe (BEB) model of Kim and Rudd (Phys. Rev. A 50, 3954), a formula with no fitted constant, on the binding and kinetic energies of Hartree–Fock orbitals from PySCF 2.15.1. Those are in def2-TZVP. The level with the largest share (98%) of the orbital that ωB97X-D3(BJ)'s ion lacks is moved to ωB97M-V's vertical ionisation energy, as is any that lies above that, and the others keep Hartree–Fock's energies, which are often too deep. The rates depend strongly on those levels, so they're rougher than the peak. It's the total over all the ions that a collision gives, but leaves out excitation followed by autoionisation. Orbitals of like energies are listed together. Atoms beyond Ne have that basis uncontracted, and SBKJC core potentials, after Huo and Kim (Chem. Phys. Lett. 319, 576). Ionisation from those cores is left out.", "on_G₀W₀'s_levels": "The same sum, on ωB97X-D3(BJ)'s orbitals in that basis, with their binding energies from PySCF's G₀W₀ (density-fitted, by analytic continuation), and with no level moved. Each estimates a band of the photoelectron spectrum, without spin–orbit coupling, though beyond about 20 eV a real band often breaks up into satellites. Levels that DFT puts deeper than 40 eV only keep DFT's energies, and are marked so. A level's make-up is Löwdin's, in the free atoms' orbitals.", "dipole_and_polarisability": "ωB97M-V without its VV10 term, in PySCF, with all electrons in x2c-TZVPPall and diffuse functions. The polarisability is the electronic part alone, from the dipole in small static fields."}, "checks_against_measurements": ["On 13 measured peak cross sections of main-group molecules (etchants, CO2 and halides of Si, Ga, Ge and Sn), BEB on Hartree–Fock's levels is off by a mean of 1.54 Å² (20.6%), and it misses the limits that were set beforehand (20% in values, 50% in their differences, and 85% of those with the right sign). Its mean signed error is -9.8%, and its largest is 3.71 Å². Its differences between related molecules are 38% off, and 10 of the 11 that are clearly not zero have the right sign. On those 13, BEB on G₀W₀'s levels is off by 22.7%, and misses the limits too. On 7 more (alcohols, oxides of nitrogen and C2H2), which are too few to judge, the two are off by 12.5% and 20.6%, or 16.1% and 19.5% with a rough value for SiMe4.", "The rates, and the cross sections away from the peak, aren't checked.", "On 240 measured photoelectron bands up to 20 eV, of 50 small closed-shell molecules with no metal (matched in order), G₀W₀ is off by a mean of 0.24 eV (1.6%) and at most 1.0 eV, which passes the limit of 3% that was set beforehand. On 58 measured first bands of closed shells, many with heavy atoms, G₀W₀ is off by a mean of 0.15 eV (1.3%) and at most 0.5 eV, which passes the limit of 3% that was set beforehand. Radicals' aren't checked.", "On 16 measured polarisabilities (of hydrides, halides, three metallocenes and OsO4), ωB97M-V is off by a mean of 0.31 Å³ (3.6%), which passes the limit of 6% that was set beforehand, as do its trends. It had no case like this one, so this counts as unchecked."], "vertical_ionisation_energy_eV": {"ωB97M-V": 10.79, "PBE0-D3(BJ)": 10.69, "r²SCAN-D4": 10.7, "B2GP-PLYP-D3(BJ)": 10.91, "CCSD(T)": 10.95}, "Hartree–Fock_orbitals_[binding_eV,kinetic_eV,electrons]": [[12.1, 49.5, 2, "moved to the ionisation energy"], [12.3, 46.8, 2], [14.2, 53.4, 2], [15.0, 21.1, 2], [19.1, 17.1, 2], [33.9, 71.9, 2], [558.1, 794.6, 2]], "BEB_cross_section_Å²": {"12 eV": 0.102, "15 eV": 0.56, "20 eV": 1.72, "30 eV": 3.48, "50 eV": 4.89, "70 eV": 5.22, "100 eV": 5.11, "200 eV": 4.1, "500 eV": 2.42, "1000 eV": 1.47}, "its_peak": {"eV": 76, "Å²": 5.23}, "BEB_rate_coefficient_for_Maxwellian_electrons_m³_per_s": {"kT = 2 eV": {"value": 8.5e-17, "with_the_methods'_highest_and_lowest_ionisation_energies": [7.9e-17, 8.8e-17]}, "kT = 3 eV": {"value": 8.2e-16, "with_the_methods'_highest_and_lowest_ionisation_energies": [7.9e-16, 8.4e-16]}, "kT = 5 eV": {"value": 6e-15, "with_the_methods'_highest_and_lowest_ionisation_energies": [5.9e-15, 6.1e-15]}, "kT = 10 eV": {"value": 3.4e-14, "with_the_methods'_highest_and_lowest_ionisation_energies": [3.4e-14, 3.4e-14]}}, "on_G₀W₀'s_levels": {"G₀W₀_levels_[binding_eV,kinetic_eV,electrons,make-up]": [[11.1, 52.5, 2, "79% O 2p"], [11.8, 47.4, 2, "77% O 2p, 21% Si 3p"], [12.9, 55.9, 2, "78% O 2p"], [14.4, 18.9, 2, "48% H 1s, 38% Si 3p"], [18.1, 16.5, 2, "40% H 1s, 37% Si 3s"], [28.8, 72.2, 2, "76% O 2s"], [521.8, 793.9, 2, "100% O 1s", "DFT's"]], "BEB_cross_section_Å²": {"12 eV": 0.0835, "15 eV": 0.68, "20 eV": 1.96, "30 eV": 3.81, "50 eV": 5.28, "70 eV": 5.6, "100 eV": 5.46, "200 eV": 4.35, "500 eV": 2.56, "1000 eV": 1.55}, "its_peak": {"eV": 74, "Å²": 5.61}, "BEB_rate_coefficient_for_Maxwellian_electrons_m³_per_s": {"kT = 2 eV": 9.3e-17, "kT = 3 eV": 9.2e-16, "kT = 5 eV": 6.8e-15, "kT = 10 eV": 3.8e-14}, "agreement": "Its first level, at 11.06 eV, is 3% above ωB97M-V's vertical ionisation energy. Its peak is 7% above that on Hartree–Fock's levels, and its rate at kT = 3 eV is 12% above theirs."}, "in_ωB97M-V": {"dipole_moment_D": 3.84, "mean_polarisability_Å³": 4.44}, "atoms_in_ωB97X-D3(BJ)_Å": "Si 0.000 0.000 0.000; O 0.222 0.870 -1.220; H 1.031 -0.269 1.029; H -1.276 -0.686 0.310", "run_times": ["ωB97X-D3(BJ) relaxations of a neutral species, with its vibrations, and its single points in four functionals and with spin–orbit coupling, and its ions at that structure, its Hartree–Fock orbitals and its dipole in small fields, in PySCF (4 atoms): 72 s on 4 vCPUs (AMD EPYC).", "ωB97X-D3(BJ) single points of a neutral and its cation, with the neutral's Hartree–Fock orbitals and G0W0 levels, in PySCF (4 atoms): 20 s on 4 vCPUs (AMD EPYC)."]}